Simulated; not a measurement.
{"formula": "C16H12N8S2", "space_group": "P-1", "property": "effective masses", "method": {"name": "r²SCAN+rVV10 without spin–orbit coupling or phonons, as the bare bands' conductivity masses, averaged over each edge's carriers at 300 K", "program": "The DFT code and BoltzTraP2 26.3.1"}, "notes": ["A carrier's mass is the harmonic mean over directions.", "The distance to the next band is the least at one k-point, among the states within 0.1 eV of the edge.", "A density-of-states mass gives the effective density of states at 300 K, and can lie under the conductivity mass where a band isn't parabolic.", "Values are capped at 50 mₑ. A heavier mass is only rough, and the interpolation's noise can make it far too light.", "Coordinates of k are in the reciprocal axes of the conventional cell.", "The remaining notes are on the crystal's structure and ground state.", "In a crystal of molecules, the gap in r²SCAN+rVV10 was typically 35 to 45% narrower than by G₀W₀ in our tests."], "values": {"electron_mass_mₑ": 12, "electron_masses_by_direction_mₑ": {"at 11° from the normal to the bc plane": 5.9, "at 11° from b": 14, "at 6° from the normal to the ab plane": 49}, "electron_density_of_states_mass_mₑ": 8.8, "effective_density_of_conduction_states_at_300_K_per_cm3": 6.6e+20, "conduction_bottom_at": "zone-boundary point k = (0, 0.5, 0)", "distance_to_the_next_conduction_band_eV": 0.78, "hole_mass_mₑ": 7.9, "hole_masses_by_direction_mₑ": {"along [101]": 3.8, "at 10° from [110]": 9.2, "at 24° from [1−1−1]": "over 50"}, "hole_density_of_states_mass_mₑ": 8.3, "effective_density_of_valence_states_at_300_K_per_cm3": 6e+20, "valence_top_at": "zone-boundary point k = (0.5, 0, 0)", "distance_to_the_next_valence_band_eV": 0.53}, "structure": {"cell": {"a": 5.358, "b": 7.608, "c": 9.685, "alpha": 93.26, "beta": 93.48, "gamma": 103.29}, "sites": [["C", "2i", -0.0136, 0.0694, 0.2452], ["C", "2i", 0.1738, 0.8365, 0.5458], ["C", "2i", 0.2108, 0.9507, 0.666], ["C", "2i", 0.2074, 0.2048, 0.2771], ["C", "2i", 0.2262, 0.3174, 0.3988], ["C", "2i", 0.2802, 0.7262, 0.0414], ["C", "2i", 0.457, 0.4645, 0.4336], ["C", "2i", 0.4934, 0.4024, 0.7886], ["H", "2i", 0.0333, 1.0206, 0.8476], ["H", "2i", 0.1429, 0.7705, 0.9736], ["H", "2i", 0.209, 0.4136, 0.6441], ["H", "2i", 0.3199, 0.8493, 0.4716], ["H", "2i", 0.3882, 0.0529, 0.6893], ["H", "2i", 0.3606, 0.2242, 0.2075], ["N", "2i", 0.0374, 0.2941, 0.4865], ["N", "2i", 0.3452, 0.3244, 0.8821], ["N", "2i", 0.3971, 0.4747, 0.6771], ["N", "2i", 0.4777, 0.2506, 0.9785], ["S", "2i", 0.1872, 0.6088, 0.1842]], "relaxed_in": "r²SCAN+rVV10", "starting_structure": "a measured one from the Crystallography Open Database"}, "ground_state": {"method": "r²SCAN+rVV10", "program": "dft", "energy_above_hull_meV_per_atom": 275, "magnetic_order": "none"}, "notes_on_the_results": {"notes": ["Holes, whose edge lies at the zone-boundary point k = (0.5, 0, 0): 3.84 mₑ along [101], 9.20 at 10° from [110] and 81 at 24° from [1−1−1], with a harmonic mean of 7.86. Their density-of-states mass, with all bands and valleys, is 8.28 mₑ. At the edge's own wavevector, the next band lies 0.72 eV lower. Among the states within 0.1 eV of the edge, that vertical distance falls to about 0.53 eV.", "The remaining notes are on the crystal's structure and ground state.", "Its volume ends 6% smaller than in the measured structure from which it began. The calculation leaves out thermal and zero-point expansion."], "on_the_method": {"known_error": "We have no test on crystals of molecules or on bands as narrow as its electrons' and holes', whose masses depend strongly on the functional, and whose real carriers often hop as small polarons."}}, "run_times": {"this_property": ["r²SCAN+rVV10 single point with band energies, 4 runs (38 atoms, 30 k-points): from 14 s (bands at 82 k-points) to 30 s (bands at 320 k-points) on 16 vCPUs (AMD EPYC), summing to 90 s.", "BoltzTraP2, band interpolation and Boltzmann transport (38 atoms, 2 bands, 337 irreducible k-points): 3 s on 4 vCPUs (AMD EPYC).", "Together these used 24 vCPU-minutes."]}}